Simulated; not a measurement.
{"material": "TiIr₃ on c-BN(110)", "family": "contacts to nitride semiconductors", "design": {"semiconductor": "c-BN", "face": "(110)", "contact": "TiIr3"}, "name": "TiIr₃ on c-BN(110)", "semiconductor": "c-BN", "semiconductor_face": "(110)", "contact": "TiIr3", "contact_structure": "relaxed from COD 1523588", "contact_space_group": "Pm-3m", "spin": "none, so any magnetic order is left out", "terminating_element": null, "segregated_element": null, "method": "Periodic cells of alternating semiconductor and contact, each with two interfaces and its own orientation of the contact, which takes the strain. The learned potential PET-MAD chose each cell's endings and arrangement. Our DFT code then relaxed all but the semiconductor's middle in r²SCAN (PAW, 480 eV). A barrier joins r²SCAN's Fermi level to the bulk's HSE06 band edges through the electrostatic potential in that middle, with spin–orbit coupling in the valence edge. It and the interface energy are means of the cell's two interfaces. The interface energy is against the bulk semiconductor and the strained contact, whose strain energy is the learned potential's, at the chemical potentials given, which are in the middle of any range that is left free, and against the pure element for any added atoms. That with no reservoir has each cell at the potentials that favour it least, of those that the two crystals allow. A relaxation has settled once its forces are under 0.12 eV/Å and the next step promises under 0.03 eV, or once they are under 0.35 eV/Å and two steps have gained under 0.03 eV.", "check_against_measurements": {"summary": "This method failed its comparison with measurements on such contacts. Against published electron barriers of 13 contacts on GaN and AlN, it was 1.16 eV off (root mean square), though studies of n-type and p-type layers differ by more than that among themselves. Within one study, the difference between two contacts was 1.00 eV off, which is worse than the 0.42 eV of predicting none. AlGaN₂, BN, most compounds and interface energies are unchecked. That comparison came before the search was made to favour stoichiometric faces, and a rerun of most of its cases was still worse than predicting none. The calculated gaps of GaN and AlN are 3.15 and 5.61 eV, against a measured 3.43 (Liu et al., MRS Proceedings) and 6.02 (Physical Review B 82, 075208, 2010). So these values are this method's, and aren't known to be a real contact's.", "properties": {}}, "notes": ["every interface is clean and at 0 K; the search lets the outer 3 to 4 Å of each crystal mix, which for a reactive metal can take up most or all of the contact, as that may be only 11 Å thick", "the search is short and can miss the lowest arrangement, and the barriers have no image lowering or band bending", "the k-mesh is shifted to leave out the zone's centre, so states at a band's very edge aren't sampled; a negative barrier means that the Fermi level lies in the band, and its size is rough", "VASP supplied the band edges' small steps from the k-mesh to the true extrema, and the spin–orbit shift", "in choosing the cells, any more or less N than a stoichiometric face has was priced at whichever end of the semiconductor's range of chemical potentials favours it least"], "electron_barrier_eV": 3.22, "hole_barrier_eV": 2.56, "hse06_band_gap_eV": 5.78, "interface_energy_J_per_m2": 3.53, "interface_energy_with_no_reservoir_J_per_m2": 4.13, "values_are": "means over the cells", "cells_without_a_result": 0, "barrier_standard_error_eV": 0.19, "barrier_standard_error_is": "from the 0.27 eV by which such a contact's cells usually scatter", "chemical_potentials_against_the_elements_eV": {"B": -1.32, "N": -1.32, "Ti": -1.57, "Ir": -0.52}, "cells": [{"contact_face": "(100)", "contact_strains_percent": [-0.5, -6.2], "area_angstrom2": 55.4, "formula": "B96Ir40N96Ti16", "electron_barrier_eV": 3.34, "hole_barrier_eV": 2.44, "interface_energy_J_per_m2": 3.76, "k_mesh": [4, 4, 1], "largest_force_eV_per_angstrom": 0.227, "relaxation_settled": true, "thickest_mixed_layer_angstrom": 0.0, "contact_atoms": 56, "contact_atoms_over_3.6_angstrom_from_the_semiconductors": 40, "structure_from_the_learned_potential": {"lattice_angstrom": [[0.0, 7.227, 0.0], [-7.665, 0.0, 0.0], [-0.013, 1.82, 34.91]], "species": ["Ir", "Ir", "Ir", "Ir", "Ir", "Ir", "Ir", "Ir", "Ir", "Ir", "Ti", "Ti", "Ti", "Ti", "Ir", "Ir", "N", "N", "N", "N", "B", "B", "B", "B", "B", "N", "B", "N", "N", "N", "B", "B", "B", "B", "N", "B", "N", "N", "N", "B", "N", "N", "B", "B", "N", "N", "N", "N", "B", "B", "B", "B", "B", "B", "B", "B", "N", "B", "B", "N", "N", "N", "N", "N", "B", "N", "B", "N", "N", "B", "N", "N", "B", "B", "N", "B", "N", "N", "N", "N", "N", "N", "B", "B", "B", "B", "B", "B", "N", "N", "N", "N", "N", "N", "B", "B", "B", "B", "B", "B", "N", "N", "N", "N", "N", "N", "B", "B", "B", "B", "B", "B", "N", "N", "N", "N", "N", "N", "B", "B", "B", "B", "B", "B", "N", "N", "N", "N", "N", "N", "B", "B", "B", "B", "B", "B", "N", "N", "N", "N", "N", "N", "B", "B", "B", "B", "B", "B", "N", "N", "B", "N", "N", "B", "N", "B", "B", "N", "B", "B", "N", "N", "N", "N", "B", "B", "N", "N", "B", "B", "B", "B", "B", "B", "B", "B", "N", "N", "N", "N", "B", "N", "N", "B", "B", "N", "N", "N", "N", "B", "B", "B", "B", "B", "N", "N", "N", "N", "B", "B", "B", "B", "B", "B", "N", "N", "N", "N", "Ir", "Ir", "Ti", "Ti", "Ti", "Ti", "Ir", "Ir", "Ir", "Ir", "Ir", "Ir", "Ir", "Ir", "Ir", "Ir", "Ti", "Ti", "Ti", "Ti", "Ir", "Ir", "Ir", "Ir", "Ir", "Ir", "Ir", "Ir", "Ir", "Ir", "Ir", "Ir", "Ti", "Ti", "Ti", "Ti", "Ir", "Ir", "Ir", "Ir"], "cartesian_positions_angstrom": [[-6.364, 7.066, -13.591], [-6.363, 3.448, -13.524], [-4.424, 1.659, -13.499], [-0.636, 1.661, -13.495], [-4.43, 5.28, -13.494], [-0.63, 5.278, -13.488], [-2.531, 3.482, -13.418], [-2.53, 7.088, -13.39], [-6.362, 1.562, -11.679], [-6.362, 5.261, -11.674], [-4.532, 3.45, -11.498], [-0.53, 3.448, -11.493], [-4.447, 7.077, -11.484], [-0.614, 7.078, -11.483], [-2.535, 5.246, -11.406], [-2.536, 1.697, -11.404], [-5.07, 6.304, -9.558], [-0.034, 6.321, -9.55], [-0.023, 2.707, -9.549], [-5.072, 2.706, -9.556], [-6.38, 1.89, -9.541], [-6.39, 5.507, -9.529], [-3.806, 1.868, -9.466], [-1.295, 5.479, -9.465], [-1.289, 1.87, -9.466], [-2.553, 6.268, -9.471], [-3.803, 5.471, -9.468], [-2.548, 2.652, -9.456], [-6.383, 0.892, -8.325], [-6.389, 4.51, -8.318], [-5.105, -0.001, -8.308], [0.007, 0.003, -8.297], [-7.662, 3.613, -8.299], [-5.11, 3.616, -8.303], [-3.83, 0.878, -8.288], [-2.551, 0.023, -8.29], [-1.272, 0.879, -8.288], [-3.83, 4.49, -8.288], [-1.271, 4.496, -8.286], [-2.548, 3.638, -8.285], [-5.106, 6.324, -7.02], [-5.107, 2.708, -7.02], [-6.384, 1.806, -7.017], [-6.384, 5.424, -7.012], [0.006, 2.713, -7.014], [-2.554, 6.328, -7.017], [0.008, 6.326, -7.018], [-2.555, 2.712, -7.014], [-1.269, 5.43, -6.997], [-1.27, 1.813, -6.994], [-3.828, 5.424, -7.0], [-3.83, 1.808, -6.995], [-5.105, 0.001, -5.739], [-5.107, 3.614, -5.741], [-7.659, 3.625, -5.738], [-2.547, 0.007, -5.737], [-6.378, 0.904, -5.749], [0.008, 0.006, -5.741], [-2.547, 3.62, -5.734], [-6.378, 4.518, -5.748], [-3.831, 4.517, -5.742], [-1.276, 4.526, -5.736], [-1.272, 0.906, -5.737], [-3.829, 0.903, -5.738], [-6.382, 1.805, -4.471], [-2.552, 6.323, -4.472], [-3.828, 5.426, -4.47], [-5.108, 6.318, -4.472], [0.006, 2.704, -4.473], [-3.828, 1.811, -4.466], [0.002, 6.321, -4.472], [-2.551, 2.707, -4.469], [-6.385, 5.425, -4.474], [-1.274, 5.428, -4.464], [-5.109, 2.702, -4.474], [-1.273, 1.811, -4.468], [-1.278, 4.517, -3.194], [-1.278, 0.903, -3.194], [-6.387, 4.517, -3.194], [-6.387, 0.903, -3.194], [-3.832, 4.517, -3.194], [-3.832, 0.903, -3.194], [0.0, 0.0, -3.194], [0.0, 3.613, -3.194], [-5.11, 0.0, -3.194], [-5.11, 3.613, -3.194], [-2.555, 0.0, -3.194], [-2.555, 3.613, -3.194], [0.0, 6.323, -1.916], [0.0, 2.71, -1.916], [-5.11, 6.323, -1.916], [-5.11, 2.71, -1.916], [-2.555, 6.323, -1.916], [-2.555, 2.71, -1.916], [-6.387, 1.807, -1.916], [-6.387, 5.42, -1.916], [-3.832, 1.807, -1.916], [-3.832, 5.42, -1.916], [-1.278, 1.807, -1.916], [-1.278, 5.42, -1.916], [-6.387, 0.903, -0.639], [-6.387, 4.517, -0.639], [-3.832, 0.903, -0.639], [-3.832, 4.517, -0.639], [-1.278, 0.903, -0.639], [-1.278, 4.517, -0.639], [-5.11, 3.613, -0.639], [-5.11, 7.227, -0.639], [-2.555, 3.613, -0.639], [-2.555, 7.227, -0.639], [0.0, 3.613, -0.639], [0.0, 7.227, -0.639], [-5.11, 2.71, 0.639], [-5.11, 6.323, 0.639], [-2.555, 2.71, 0.639], [-2.555, 6.323, 0.639], [-7.665, 2.71, 0.639], [-7.665, 6.323, 0.639], [-3.832, 5.42, 0.639], [-3.832, 1.807, 0.639], [-1.278, 5.42, 0.639], [-1.278, 1.807, 0.639], [-6.387, 5.42, 0.639], [-6.387, 1.807, 0.639], [-3.832, 4.517, 1.916], [-3.832, 0.903, 1.916], [-1.278, 4.517, 1.916], [-1.278, 0.903, 1.916], [-6.387, 4.517, 1.916], [-6.387, 0.903, 1.916], [-2.555, 0.0, 1.916], [-2.555, 3.613, 1.916], [0.0, 0.0, 1.916], [0.0, 3.613, 1.916], [-5.11, 0.0, 1.916], [-5.11, 3.613, 1.916], [-2.555, 6.323, 3.194], [-2.555, 2.71, 3.194], [0.0, 6.323, 3.194], [0.0, 2.71, 3.194], [-5.11, 6.323, 3.194], [-5.11, 2.71, 3.194], [-1.278, 1.807, 3.194], [-1.278, 5.42, 3.194], [-6.387, 1.807, 3.194], [-6.387, 5.42, 3.194], [-3.832, 1.807, 3.194], [-3.832, 5.42, 3.194], [-3.833, 0.898, 4.469], [-1.282, 4.513, 4.471], [-5.107, 3.624, 4.468], [-3.83, 4.52, 4.473], [-6.391, 4.514, 4.468], [-0.002, 3.619, 4.468], [-6.389, 0.9, 4.473], [-2.554, 0.001, 4.476], [-5.111, 0.002, 4.468], [-1.28, 0.9, 4.472], [-7.666, 0.005, 4.468], [-2.558, 3.618, 4.469], [-0.007, 2.717, 5.741], [-5.108, 2.718, 5.739], [-5.112, 6.322, 5.74], [-2.556, 6.322, 5.75], [-6.392, 5.426, 5.735], [-3.835, 1.809, 5.737], [-7.665, 6.33, 5.74], [-2.562, 2.71, 5.744], [-1.281, 1.813, 5.741], [-6.389, 1.822, 5.735], [-3.83, 5.425, 5.742], [-1.275, 5.426, 5.743], [-5.106, 0.007, 6.996], [-5.109, 3.62, 6.995], [-7.669, 0.005, 6.999], [-0.007, 3.622, 6.998], [-6.39, 0.909, 7.013], [-1.285, 0.905, 7.02], [-6.388, 4.516, 7.012], [-3.827, 0.906, 7.012], [-2.556, -0.0, 7.014], [-3.835, 4.517, 7.018], [-1.28, 4.519, 7.017], [-2.552, 3.618, 7.015], [-6.39, 1.842, 8.287], [-5.107, 2.698, 8.284], [-7.67, 6.303, 8.291], [-7.674, 2.696, 8.288], [-5.106, 6.302, 8.287], [-6.388, 5.449, 8.281], [-3.83, 5.424, 8.302], [-3.835, 1.81, 8.297], [-1.276, 5.419, 8.298], [-1.28, 1.816, 8.3], [-2.551, 6.313, 8.319], [-2.559, 2.705, 8.322], [-6.39, 0.851, 9.461], [-6.386, 4.464, 9.459], [-5.135, 0.061, 9.466], [-7.644, 0.064, 9.467], [-5.131, 3.674, 9.468], [-7.642, 3.675, 9.467], [-2.555, 3.693, 9.538], [-2.556, 0.086, 9.533], [-3.863, 4.507, 9.547], [-3.868, 0.897, 9.547], [-1.247, 0.902, 9.55], [-1.247, 4.508, 9.55], [-6.378, 7.1, 11.407], [-6.377, 3.481, 11.407], [-4.419, 5.276, 11.482], [-0.664, 5.275, 11.484], [-4.408, 1.66, 11.484], [-0.676, 1.66, 11.487], [-2.542, 3.429, 11.677], [-2.542, 7.032, 11.675], [-6.375, 5.298, 13.401], [-6.376, 1.685, 13.401], [-4.478, 3.483, 13.488], [-4.479, 7.096, 13.489], [-0.606, 3.483, 13.49], [-0.606, 7.096, 13.491], [-2.543, 1.656, 13.55], [-2.543, 5.27, 13.558], [-0.624, 1.664, 15.492], [-4.464, 1.664, 15.492], [-0.62, 5.277, 15.491], [-4.468, 5.278, 15.49], [-2.545, 3.475, 15.493], [-6.377, 3.468, 15.437], [-2.545, 7.086, 15.494], [-6.377, 7.087, 15.437], [-0.626, 3.469, 17.452], [-4.459, 3.47, 17.452], [-0.626, 7.081, 17.452], [-4.459, 7.081, 17.452], [-2.543, 1.66, 17.475], [-6.376, 1.66, 17.434], [-2.543, 5.273, 17.482], [-6.376, 5.274, 17.423], [-0.619, 1.663, 19.408], [-4.47, 1.663, 19.407], [-0.649, 5.278, 19.414], [-4.44, 5.278, 19.413], [-2.544, 3.459, 19.473], [-6.377, 3.492, 19.415], [-2.545, 7.095, 19.473], [-6.377, 7.068, 19.417]]}, "structure_relaxed_in_r2scan": {"lattice_angstrom": [[0.0, 7.227, 0.0], [-7.665, 0.0, 0.0], [-0.173, 1.814, 34.896]], "species": ["Ir", "Ir", "Ir", "Ir", "Ir", "Ir", "Ir", "Ir", "Ir", "Ir", "Ti", "Ti", "Ti", "Ti", "Ir", "Ir", "N", "N", "N", "N", "B", "B", "B", "B", "B", "N", "B", "N", "N", "N", "B", "B", "B", "B", "N", "B", "N", "N", "N", "B", "N", "N", "B", "B", "N", "N", "N", "N", "B", "B", "B", "B", "B", "B", "B", "B", "N", "B", "B", "N", "N", "N", "N", "N", "B", "N", "B", "N", "N", "B", "N", "N", "B", "B", "N", "B", "N", "N", "N", "N", "N", "N", "B", "B", "B", "B", "B", "B", "N", "N", "N", "N", "N", "N", "B", "B", "B", "B", "B", "B", "N", "N", "N", "N", "N", "N", "B", "B", "B", "B", "B", "B", "N", "N", "N", "N", "N", "N", "B", "B", "B", "B", "B", "B", "N", "N", "N", "N", "N", "N", "B", "B", "B", "B", "B", "B", "N", "N", "N", "N", "N", "N", "B", "B", "B", "B", "B", "B", "N", "N", "B", "N", "N", "B", "N", "B", "B", "N", "B", "B", "N", "N", "N", "N", "B", "B", "N", "N", "B", "B", "B", "B", "B", "B", "B", "B", "N", "N", "N", "N", "B", "N", "N", "B", "B", "N", "N", "N", "N", "B", "B", "B", "B", "B", "N", "N", "N", "N", "B", "B", "B", "B", "B", "B", "N", "N", "N", "N", "Ir", "Ir", "Ti", "Ti", "Ti", "Ti", "Ir", "Ir", "Ir", "Ir", "Ir", "Ir", "Ir", "Ir", "Ir", "Ir", "Ti", "Ti", "Ti", "Ti", "Ir", "Ir", "Ir", "Ir", "Ir", "Ir", "Ir", "Ir", "Ir", "Ir", "Ir", "Ir", "Ti", "Ti", "Ti", "Ti", "Ir", "Ir", "Ir", "Ir"], "cartesian_positions_angstrom": [[-6.14, 7.21, -13.478], [-6.139, 3.597, -13.481], [-4.226, 1.788, -13.49], [-0.393, 1.785, -13.406], [-4.226, 5.403, -13.49], [-0.394, 5.398, -13.408], [-2.311, 3.592, -13.399], [-2.31, 7.206, -13.398], [-6.127, 1.739, -11.581], [-6.129, 5.35, -11.584], [-4.248, 3.592, -11.503], [-0.391, 3.578, -11.447], [-4.248, 7.206, -11.501], [-0.391, 7.191, -11.448], [-2.372, 5.336, -11.4], [-2.371, 1.724, -11.4], [-5.075, 6.282, -9.627], [-0.018, 6.335, -9.503], [-0.022, 2.725, -9.505], [-5.071, 2.666, -9.628], [-6.424, 1.874, -9.498], [-6.422, 5.481, -9.5], [-3.781, 1.841, -9.514], [-1.278, 5.483, -9.473], [-1.279, 1.869, -9.47], [-2.547, 6.272, -9.478], [-3.784, 5.457, -9.514], [-2.547, 2.661, -9.479], [-6.388, 0.898, -8.307], [-6.383, 4.507, -8.308], [-5.118, 0.006, -8.334], [-0.006, 0.011, -8.283], [-7.668, 3.622, -8.284], [-5.112, 3.615, -8.335], [-3.835, 0.874, -8.318], [-2.55, 0.023, -8.307], [-1.278, 0.889, -8.279], [-3.835, 4.493, -8.316], [-1.275, 4.502, -8.282], [-2.551, 3.638, -8.307], [-5.112, 6.316, -7.04], [-5.11, 2.704, -7.037], [-6.386, 1.808, -7.013], [-6.386, 5.417, -7.014], [-0.002, 2.702, -7.004], [-2.557, 6.318, -7.022], [0.003, 6.32, -7.0], [-2.558, 2.707, -7.022], [-1.277, 5.419, -7.008], [-1.281, 1.803, -7.004], [-3.836, 5.42, -7.024], [-3.834, 1.803, -7.027], [-5.108, -0.005, -5.755], [-5.108, 3.613, -5.754], [-7.662, 3.605, -5.742], [-2.56, -0.006, -5.748], [-6.381, 0.896, -5.745], [0.004, -0.004, -5.736], [-2.557, 3.609, -5.746], [-6.386, 4.508, -5.743], [-3.832, 4.514, -5.75], [-1.276, 4.508, -5.738], [-1.28, 0.894, -5.735], [-3.835, 0.9, -5.749], [-6.385, 1.808, -4.472], [-2.554, 6.321, -4.468], [-3.833, 5.419, -4.472], [-5.106, 6.324, -4.472], [-0.0, 2.71, -4.463], [-3.835, 1.808, -4.472], [0.001, 6.319, -4.463], [-2.555, 2.707, -4.468], [-6.383, 5.42, -4.472], [-1.277, 5.416, -4.468], [-5.109, 2.713, -4.472], [-1.276, 1.804, -4.468], [-1.278, 4.517, -3.194], [-1.278, 0.903, -3.194], [-6.387, 4.517, -3.194], [-6.387, 0.903, -3.194], [-3.832, 4.517, -3.194], [-3.832, 0.903, -3.194], [0.0, 0.0, -3.194], [0.0, 3.613, -3.194], [-5.11, 0.0, -3.194], [-5.11, 3.613, -3.194], [-2.555, 0.0, -3.194], [-2.555, 3.613, -3.194], [0.0, 6.323, -1.916], [0.0, 2.71, -1.916], [-5.11, 6.323, -1.916], [-5.11, 2.71, -1.916], [-2.555, 6.323, -1.916], [-2.555, 2.71, -1.916], [-6.387, 1.807, -1.916], [-6.387, 5.42, -1.916], [-3.832, 1.807, -1.916], [-3.832, 5.42, -1.916], [-1.278, 1.807, -1.916], [-1.278, 5.42, -1.916], [-6.387, 0.903, -0.639], [-6.387, 4.517, -0.639], [-3.832, 0.903, -0.639], [-3.832, 4.517, -0.639], [-1.278, 0.903, -0.639], [-1.278, 4.517, -0.639], [-5.11, 3.613, -0.639], [-5.11, 7.227, -0.639], [-2.555, 3.613, -0.639], [-2.555, 7.227, -0.639], [0.0, 3.613, -0.639], [0.0, 7.227, -0.639], [-5.11, 2.71, 0.639], [-5.11, 6.323, 0.639], [-2.555, 2.71, 0.639], [-2.555, 6.323, 0.639], [-7.665, 2.71, 0.639], [-7.665, 6.323, 0.639], [-3.832, 5.42, 0.639], [-3.832, 1.807, 0.639], [-1.278, 5.42, 0.639], [-1.278, 1.807, 0.639], [-6.387, 5.42, 0.639], [-6.387, 1.807, 0.639], [-3.832, 4.517, 1.916], [-3.832, 0.903, 1.916], [-1.278, 4.517, 1.916], [-1.278, 0.903, 1.916], [-6.387, 4.517, 1.916], [-6.387, 0.903, 1.916], [-2.555, 0.0, 1.916], [-2.555, 3.613, 1.916], [0.0, 0.0, 1.916], [0.0, 3.613, 1.916], [-5.11, 0.0, 1.916], [-5.11, 3.613, 1.916], [-2.555, 6.323, 3.194], [-2.555, 2.71, 3.194], [0.0, 6.323, 3.194], [0.0, 2.71, 3.194], [-5.11, 6.323, 3.194], [-5.11, 2.71, 3.194], [-1.278, 1.807, 3.194], [-1.278, 5.42, 3.194], [-6.387, 1.807, 3.194], [-6.387, 5.42, 3.194], [-3.832, 1.807, 3.194], [-3.832, 5.42, 3.194], [-3.833, 0.906, 4.471], [-1.277, 4.519, 4.473], [-5.11, 3.613, 4.468], [-3.832, 4.516, 4.47], [-6.388, 4.515, 4.466], [-0.001, 3.614, 4.469], [-6.388, 0.902, 4.468], [-2.555, 0.003, 4.468], [-5.109, 0.0, 4.468], [-1.278, 0.905, 4.471], [-7.667, 0.001, 4.471], [-2.553, 3.614, 4.47], [0.002, 2.71, 5.745], [-5.112, 2.709, 5.742], [-5.113, 6.324, 5.743], [-2.556, 6.32, 5.741], [-6.388, 5.418, 5.743], [-3.831, 1.811, 5.746], [-7.665, 6.321, 5.747], [-2.551, 2.707, 5.745], [-1.274, 1.809, 5.748], [-6.388, 1.804, 5.746], [-3.835, 5.422, 5.745], [-1.278, 5.421, 5.752], [-5.11, 0.005, 7.013], [-5.104, 3.618, 7.013], [-7.666, 0.001, 7.019], [-0.001, 3.615, 7.019], [-6.39, 0.901, 7.019], [-1.277, 0.904, 7.028], [-6.386, 4.515, 7.017], [-3.83, 0.904, 7.016], [-2.552, -0.0, 7.016], [-3.826, 4.519, 7.015], [-1.279, 4.514, 7.028], [-2.554, 3.616, 7.014], [-6.381, 1.837, 8.299], [-5.104, 2.696, 8.291], [-7.665, 6.303, 8.303], [-7.662, 2.692, 8.305], [-5.11, 6.309, 8.291], [-6.386, 5.447, 8.302], [-3.837, 5.431, 8.303], [-3.83, 1.817, 8.307], [-1.276, 5.428, 8.321], [-1.275, 1.815, 8.324], [-2.555, 6.312, 8.308], [-2.55, 2.704, 8.305], [-6.382, 0.858, 9.469], [-6.385, 4.467, 9.471], [-5.128, 0.057, 9.484], [-7.626, 0.046, 9.498], [-5.129, 3.669, 9.485], [-7.631, 3.66, 9.501], [-2.566, 3.689, 9.489], [-2.564, 0.06, 9.497], [-3.861, 4.517, 9.546], [-3.853, 0.896, 9.546], [-1.247, 0.876, 9.587], [-1.244, 4.5, 9.589], [-6.331, 7.154, 11.398], [-6.331, 3.539, 11.399], [-4.392, 5.404, 11.459], [-0.571, 5.408, 11.475], [-4.39, 1.788, 11.457], [-0.573, 1.793, 11.474], [-2.476, 3.552, 11.603], [-2.476, 7.163, 11.607], [-6.312, 5.406, 13.396], [-6.312, 1.793, 13.396], [-4.396, 3.598, 13.433], [-4.397, 7.212, 13.434], [-0.564, 3.6, 13.459], [-0.563, 7.213, 13.46], [-2.478, 1.796, 13.488], [-2.479, 5.408, 13.49], [-0.56, 1.778, 15.475], [-4.402, 1.777, 15.468], [-0.56, 5.391, 15.476], [-4.401, 5.39, 15.467], [-2.481, 3.596, 15.478], [-6.312, 3.577, 15.429], [-2.481, 7.21, 15.478], [-6.312, 7.191, 15.429], [-0.567, 3.576, 17.452], [-4.398, 3.576, 17.443], [-0.566, 7.19, 17.452], [-4.398, 7.189, 17.443], [-2.481, 1.773, 17.466], [-6.316, 1.774, 17.43], [-2.481, 5.387, 17.466], [-6.317, 5.387, 17.43], [-0.569, 1.777, 19.437], [-4.392, 1.779, 19.416], [-0.568, 5.391, 19.436], [-4.393, 5.393, 19.417], [-2.476, 3.579, 19.463], [-6.316, 3.596, 19.42], [-2.476, 7.192, 19.463], [-6.316, 7.209, 19.42]]}}, {"contact_face": "(100)", "contact_strains_percent": [-0.5, -6.2], "area_angstrom2": 55.4, "formula": "B96Ir40N96Ti16", "electron_barrier_eV": 3.11, "hole_barrier_eV": 2.68, "interface_energy_J_per_m2": 3.29, "k_mesh": [6, 4, 1], "largest_force_eV_per_angstrom": 0.288, "relaxation_settled": true, "thickest_mixed_layer_angstrom": 0.0, "contact_atoms": 56, "contact_atoms_over_3.6_angstrom_from_the_semiconductors": 40, "structure_from_the_learned_potential": {"lattice_angstrom": [[5.11, 0.0, 0.0], [0.0, 10.84, 0.0], [-1.277, -2.7, 34.802]], "species": ["Ir", "Ir", "Ir", "Ir", "Ir", "Ir", "Ir", "Ir", "Ti", "Ti", "Ir", "Ti", "Ti", "Ir", "Ir", "Ir", "N", "N", "N", "B", "B", "B", "B", "N", "N", "B", "B", "N", "B", "N", "N", "N", "N", "B", "N", "B", "N", "B", "B", "B", "N", "N", "N", "N", "N", "B", "B", "B", "B", "B", "B", "N", "B", "B", "B", "N", "N", "B", "B", "N", "N", "N", "B", "N", "B", "B", "B", "N", "B", "N", "B", "N", "N", "N", "B", "N", "N", "N", "N", "N", "N", "N", "B", "B", "B", "B", "B", "B", "N", "N", "N", "N", "N", "N", "B", "B", "B", "B", "B", "B", "N", "N", "N", "N", "N", "N", "B", "B", "B", "B", "B", "B", "N", "N", "N", "N", "N", "N", "B", "B", "B", "B", "B", "B", "N", "N", "N", "N", "N", "N", "B", "B", "B", "B", "B", "B", "N", "N", "N", "N", "N", "N", "B", "B", "B", "B", "B", "B", "N", "N", "N", "N", "B", "B", "N", "B", "B", "N", "B", "B", "N", "N", "B", "B", "N", "B", "N", "B", "N", "B", "B", "N", "N", "B", "B", "B", "B", "B", "B", "N", "N", "N", "N", "N", "B", "B", "B", "N", "N", "B", "B", "N", "N", "N", "N", "B", "N", "B", "B", "N", "N", "B", "B", "B", "B", "N", "N", "N", "Ir", "Ir", "Ir", "Ti", "Ti", "Ir", "Ti", "Ti", "Ir", "Ir", "Ir", "Ir", "Ir", "Ir", "Ir", "Ir", "Ti", "Ti", "Ti", "Ti", "Ir", "Ir", "Ir", "Ir", "Ir", "Ir", "Ir", "Ir", "Ir", "Ir", "Ir", "Ir", "Ti", "Ti", "Ti", "Ti", "Ir", "Ir", "Ir", "Ir"], "cartesian_positions_angstrom": [[1.278, 4.786, -13.495], [3.83, 4.789, -13.496], [1.274, 10.213, -13.41], [3.835, 10.215, -13.41], [1.275, 7.496, -13.41], [3.833, 7.495, -13.41], [3.831, 2.056, -13.392], [1.276, 2.056, -13.39], [2.553, 8.829, -11.609], [5.108, 6.224, -11.529], [5.105, 3.56, -11.508], [2.552, 3.347, -11.498], [5.105, 0.786, -11.485], [2.554, 5.965, -11.465], [5.108, 8.866, -11.417], [2.55, 0.668, -11.306], [5.11, 2.582, -9.633], [2.552, 9.907, -9.623], [5.107, 9.952, -9.547], [3.764, 1.809, -9.538], [1.349, 1.811, -9.537], [3.868, 9.109, -9.504], [1.237, 9.111, -9.504], [2.557, 2.718, -9.496], [5.112, 6.258, -9.492], [3.827, 5.485, -9.44], [1.289, 5.484, -9.444], [2.558, 6.274, -9.421], [5.111, 3.561, -8.318], [3.84, 4.461, -8.311], [1.271, 8.127, -8.308], [3.837, 8.126, -8.304], [1.267, 4.462, -8.314], [2.554, -0.02, -8.286], [3.816, 0.867, -8.291], [5.111, 7.235, -8.295], [1.288, 0.868, -8.29], [5.108, 0.022, -8.282], [2.554, 7.263, -8.283], [2.554, 3.601, -8.273], [5.107, 2.681, -7.029], [2.555, 9.914, -7.022], [5.108, 9.926, -7.017], [2.552, 6.32, -7.014], [-0.001, 6.319, -7.012], [1.273, 9.027, -7.006], [3.836, 9.027, -7.004], [3.822, 1.79, -7.003], [3.835, 5.407, -7.003], [1.287, 1.793, -7.001], [1.273, 5.406, -7.008], [2.555, 2.7, -6.998], [5.111, 3.603, -5.741], [5.111, -0.003, -5.737], [2.556, -0.004, -5.738], [3.834, 8.12, -5.749], [1.275, 8.121, -5.748], [2.556, 7.223, -5.731], [2.556, 3.608, -5.732], [3.835, 4.506, -5.746], [1.276, 0.892, -5.742], [1.275, 4.509, -5.747], [5.111, 7.221, -5.73], [3.834, 0.892, -5.743], [1.28, 9.028, -4.466], [3.833, 9.028, -4.467], [1.282, 1.805, -4.466], [2.555, 9.934, -4.47], [3.835, 5.42, -4.465], [5.114, 2.708, -4.469], [1.277, 5.42, -4.464], [5.11, 9.933, -4.472], [2.555, 6.323, -4.466], [2.557, 2.712, -4.463], [3.835, 1.805, -4.466], [5.11, 6.324, -4.462], [3.832, 4.517, -3.194], [3.832, 8.13, -3.194], [3.832, 0.903, -3.194], [1.278, 4.517, -3.194], [1.278, 8.13, -3.194], [1.278, 0.903, -3.194], [0.0, 7.227, -3.194], [0.0, 0.0, -3.194], [0.0, 3.613, -3.194], [2.555, 7.227, -3.194], [2.555, 0.0, -3.194], [2.555, 3.613, -3.194], [0.0, 6.323, -1.916], [0.0, 9.936, -1.916], [0.0, 2.71, -1.916], [2.555, 6.323, -1.916], [2.555, 9.936, -1.916], [2.555, 2.71, -1.916], [1.278, 9.033, -1.916], [1.278, 1.807, -1.916], [1.278, 5.42, -1.916], [3.832, 9.033, -1.916], [3.832, 1.807, -1.916], [3.832, 5.42, -1.916], [1.278, 8.13, -0.639], [1.278, 0.903, -0.639], [1.278, 4.517, -0.639], [3.832, 8.13, -0.639], [3.832, 0.903, -0.639], [3.832, 4.517, -0.639], [2.555, 0.0, -0.639], [2.555, 3.613, -0.639], [2.555, 7.227, -0.639], [5.11, 0.0, -0.639], [5.11, 3.613, -0.639], [5.11, 7.227, -0.639], [2.555, 9.936, 0.639], [2.555, 2.71, 0.639], [2.555, 6.323, 0.639], [0.0, 9.936, 0.639], [0.0, 2.71, 0.639], [0.0, 6.323, 0.639], [3.832, 1.807, 0.639], [3.832, 5.42, 0.639], [3.832, 9.033, 0.639], [1.278, 1.807, 0.639], [1.278, 5.42, 0.639], [1.278, 9.033, 0.639], [3.832, 0.903, 1.916], [3.832, 4.517, 1.916], [3.832, 8.13, 1.916], [1.278, 0.903, 1.916], [1.278, 4.517, 1.916], [1.278, 8.13, 1.916], [0.0, 3.613, 1.916], [0.0, 7.227, 1.916], [0.0, 0.0, 1.916], [2.555, 3.613, 1.916], [2.555, 7.227, 1.916], [2.555, 0.0, 1.916], [0.0, 2.71, 3.194], [0.0, 6.323, 3.194], [0.0, 9.936, 3.194], [2.555, 2.71, 3.194], [2.555, 6.323, 3.194], [2.555, 9.936, 3.194], [1.278, 5.42, 3.194], [1.278, 9.033, 3.194], [1.278, 1.807, 3.194], [3.832, 5.42, 3.194], [3.832, 9.033, 3.194], [3.832, 1.807, 3.194], [1.271, 4.523, 4.471], [1.272, 0.905, 4.467], [3.832, 8.133, 4.464], [1.28, 8.132, 4.474], [2.549, 3.613, 4.468], [0.0, 7.23, 4.46], [3.832, 0.907, 4.472], [-0.002, -0.003, 4.464], [2.559, 7.227, 4.461], [3.826, 4.52, 4.472], [2.553, -0.0, 4.466], [5.106, 3.617, 4.465], [5.106, 6.324, 5.739], [2.556, 6.323, 5.742], [3.836, 9.03, 5.73], [1.277, 5.43, 5.735], [0.0, 9.935, 5.752], [3.832, 5.426, 5.735], [2.557, 9.932, 5.752], [3.836, 1.814, 5.738], [2.552, 2.71, 5.755], [1.275, 1.812, 5.734], [1.278, 9.031, 5.747], [0.001, 2.718, 5.75], [3.83, 8.121, 6.995], [5.103, 7.218, 7.004], [2.559, 7.22, 7.001], [0.007, 3.618, 7.015], [0.004, -0.006, 7.013], [2.551, -0.006, 7.012], [2.552, 3.616, 7.013], [1.276, 0.901, 7.006], [3.832, 0.904, 7.016], [3.833, 4.51, 7.022], [1.28, 4.525, 7.021], [1.275, 8.108, 7.031], [3.839, 1.845, 8.285], [3.835, 9.026, 8.271], [1.275, 5.458, 8.288], [5.094, 6.299, 8.291], [2.567, 6.299, 8.287], [3.832, 5.414, 8.289], [1.278, 1.816, 8.292], [0.006, 2.713, 8.312], [0.012, 9.886, 8.316], [2.543, 9.882, 8.313], [2.554, 2.71, 8.312], [1.277, 8.98, 8.324], [3.833, 0.858, 9.42], [5.102, 0.072, 9.441], [2.561, 0.072, 9.439], [1.276, 0.844, 9.491], [3.826, 8.143, 9.492], [0.043, 3.695, 9.51], [2.521, 3.694, 9.51], [5.031, 7.231, 9.54], [2.624, 7.229, 9.54], [1.283, 4.538, 9.55], [3.835, 4.492, 9.621], [1.274, 7.992, 9.632], [3.833, 6.09, 11.307], [1.279, 3.453, 11.424], [3.833, 0.551, 11.466], [1.278, 6.211, 11.478], [3.832, 8.774, 11.496], [1.278, 8.986, 11.504], [1.278, 0.813, 11.525], [3.833, 3.413, 11.61], [2.556, 7.482, 13.386], [0.002, 7.481, 13.386], [0.003, 2.081, 13.414], [2.555, 2.08, 13.416], [0.003, 4.803, 13.41], [2.552, 4.8, 13.412], [0.001, 10.214, 13.494], [2.558, 10.211, 13.495], [1.277, 6.122, 15.46], [3.832, 3.466, 15.443], [1.277, 0.687, 15.457], [3.832, 8.891, 15.452], [3.831, 6.173, 15.385], [1.276, 3.424, 15.398], [3.832, 0.762, 15.431], [1.277, 8.798, 15.409], [2.556, 7.496, 17.408], [-0.003, 4.798, 17.391], [2.554, 2.084, 17.398], [0.003, 10.201, 17.404], [2.558, 4.797, 17.392], [0.002, 2.083, 17.399], [2.554, 10.2, 17.404], [-0.0, 7.496, 17.408], [1.275, 6.175, 19.35], [3.83, 3.4, 19.338], [1.275, 0.766, 19.346], [3.831, 8.833, 19.341], [3.83, 6.132, 19.409], [1.275, 3.484, 19.375], [3.83, 0.674, 19.39], [1.276, 8.875, 19.418]]}, "structure_relaxed_in_r2scan": {"lattice_angstrom": [[5.11, 0.0, 0.0], [0.0, 10.84, 0.0], [-1.281, -2.703, 34.864]], "species": ["Ir", "Ir", "Ir", "Ir", "Ir", "Ir", "Ir", "Ir", "Ti", "Ti", "Ir", "Ti", "Ti", "Ir", "Ir", "Ir", "N", "N", "N", "B", "B", "B", "B", "N", "N", "B", "B", "N", "B", "N", "N", "N", "N", "B", "N", "B", "N", "B", "B", "B", "N", "N", "N", "N", "N", "B", "B", "B", "B", "B", "B", "N", "B", "B", "B", "N", "N", "B", "B", "N", "N", "N", "B", "N", "B", "B", "B", "N", "B", "N", "B", "N", "N", "N", "B", "N", "N", "N", "N", "N", "N", "N", "B", "B", "B", "B", "B", "B", "N", "N", "N", "N", "N", "N", "B", "B", "B", "B", "B", "B", "N", "N", "N", "N", "N", "N", "B", "B", "B", "B", "B", "B", "N", "N", "N", "N", "N", "N", "B", "B", "B", "B", "B", "B", "N", "N", "N", "N", "N", "N", "B", "B", "B", "B", "B", "B", "N", "N", "N", "N", "N", "N", "B", "B", "B", "B", "B", "B", "N", "N", "N", "N", "B", "B", "N", "B", "B", "N", "B", "B", "N", "N", "B", "B", "N", "B", "N", "B", "N", "B", "B", "N", "N", "B", "B", "B", "B", "B", "B", "N", "N", "N", "N", "N", "B", "B", "B", "N", "N", "B", "B", "N", "N", "N", "N", "B", "N", "B", "B", "N", "N", "B", "B", "B", "B", "N", "N", "N", "Ir", "Ir", "Ir", "Ti", "Ti", "Ir", "Ti", "Ti", "Ir", "Ir", "Ir", "Ir", "Ir", "Ir", "Ir", "Ir", "Ti", "Ti", "Ti", "Ti", "Ir", "Ir", "Ir", "Ir", "Ir", "Ir", "Ir", "Ir", "Ir", "Ir", "Ir", "Ir", "Ti", "Ti", "Ti", "Ti", "Ir", "Ir", "Ir", "Ir"], "cartesian_positions_angstrom": [[1.276, 4.793, -13.503], [3.836, 4.796, -13.503], [1.28, 10.23, -13.409], [3.832, 10.234, -13.408], [1.282, 7.513, -13.421], [3.829, 7.515, -13.421], [3.833, 2.064, -13.384], [1.277, 2.062, -13.383], [2.556, 8.786, -11.58], [5.11, 6.316, -11.499], [5.11, 3.631, -11.471], [2.555, 3.322, -11.497], [5.11, 0.856, -11.434], [2.555, 5.955, -11.469], [5.111, 8.898, -11.436], [2.555, 0.634, -11.295], [5.111, 2.562, -9.636], [2.556, 9.914, -9.65], [5.11, 9.989, -9.57], [3.743, 1.803, -9.56], [1.368, 1.802, -9.562], [3.886, 9.116, -9.528], [1.225, 9.117, -9.528], [2.555, 2.734, -9.497], [5.11, 6.274, -9.485], [3.828, 5.479, -9.455], [1.283, 5.48, -9.455], [2.556, 6.281, -9.443], [5.108, 3.566, -8.327], [3.84, 4.467, -8.313], [1.271, 8.147, -8.324], [3.841, 8.147, -8.324], [1.266, 4.469, -8.31], [2.553, -0.011, -8.293], [3.811, 0.885, -8.297], [5.111, 7.242, -8.31], [1.297, 0.886, -8.299], [5.109, 0.049, -8.295], [2.557, 7.274, -8.306], [2.553, 3.608, -8.286], [5.111, 2.688, -7.032], [2.554, 9.925, -7.026], [5.11, 9.942, -7.026], [2.554, 6.325, -7.022], [-0.001, 6.326, -7.015], [1.271, 9.038, -7.025], [3.838, 9.038, -7.025], [3.825, 1.801, -7.016], [3.836, 5.418, -7.024], [1.287, 1.802, -7.019], [1.272, 5.418, -7.02], [2.556, 2.705, -6.999], [5.113, 3.609, -5.752], [5.11, -0.001, -5.742], [2.554, -0.004, -5.739], [3.834, 8.132, -5.751], [1.278, 8.133, -5.75], [2.555, 7.225, -5.747], [2.555, 3.612, -5.741], [3.837, 4.516, -5.751], [1.278, 0.901, -5.745], [1.276, 4.517, -5.747], [5.111, 7.225, -5.742], [3.831, 0.901, -5.74], [1.277, 9.032, -4.467], [3.831, 9.033, -4.468], [1.279, 1.807, -4.467], [2.553, 9.933, -4.468], [3.831, 5.422, -4.469], [5.111, 2.71, -4.474], [1.276, 5.424, -4.467], [5.109, 9.934, -4.47], [2.554, 6.326, -4.47], [2.555, 2.712, -4.466], [3.832, 1.809, -4.464], [5.108, 6.324, -4.466], [3.832, 4.517, -3.194], [3.832, 8.13, -3.194], [3.832, 0.903, -3.194], [1.278, 4.517, -3.194], [1.278, 8.13, -3.194], [1.278, 0.903, -3.194], [0.0, 7.227, -3.194], [0.0, 0.0, -3.194], [0.0, 3.613, -3.194], [2.555, 7.227, -3.194], [2.555, 0.0, -3.194], [2.555, 3.613, -3.194], [0.0, 6.323, -1.916], [0.0, 9.936, -1.916], [0.0, 2.71, -1.916], [2.555, 6.323, -1.916], [2.555, 9.936, -1.916], [2.555, 2.71, -1.916], [1.278, 9.033, -1.916], [1.278, 1.807, -1.916], [1.278, 5.42, -1.916], [3.832, 9.033, -1.916], [3.832, 1.807, -1.916], [3.832, 5.42, -1.916], [1.278, 8.13, -0.639], [1.278, 0.903, -0.639], [1.278, 4.517, -0.639], [3.832, 8.13, -0.639], [3.832, 0.903, -0.639], [3.832, 4.517, -0.639], [2.555, 0.0, -0.639], [2.555, 3.613, -0.639], [2.555, 7.227, -0.639], [5.11, 0.0, -0.639], [5.11, 3.613, -0.639], [5.11, 7.227, -0.639], [2.555, 9.936, 0.639], [2.555, 2.71, 0.639], [2.555, 6.323, 0.639], [0.0, 9.936, 0.639], [0.0, 2.71, 0.639], [0.0, 6.323, 0.639], [3.832, 1.807, 0.639], [3.832, 5.42, 0.639], [3.832, 9.033, 0.639], [1.278, 1.807, 0.639], [1.278, 5.42, 0.639], [1.278, 9.033, 0.639], [3.832, 0.903, 1.916], [3.832, 4.517, 1.916], [3.832, 8.13, 1.916], [1.278, 0.903, 1.916], [1.278, 4.517, 1.916], [1.278, 8.13, 1.916], [0.0, 3.613, 1.916], [0.0, 7.227, 1.916], [0.0, 0.0, 1.916], [2.555, 3.613, 1.916], [2.555, 7.227, 1.916], [2.555, 0.0, 1.916], [0.0, 2.71, 3.194], [0.0, 6.323, 3.194], [0.0, 9.936, 3.194], [2.555, 2.71, 3.194], [2.555, 6.323, 3.194], [2.555, 9.936, 3.194], [1.278, 5.42, 3.194], [1.278, 9.033, 3.194], [1.278, 1.807, 3.194], [3.832, 5.42, 3.194], [3.832, 9.033, 3.194], [3.832, 1.807, 3.194], [1.28, 4.514, 4.469], [1.276, 0.907, 4.467], [3.835, 8.129, 4.463], [1.28, 8.127, 4.471], [2.557, 3.613, 4.469], [0.001, 7.227, 4.466], [3.836, 0.906, 4.47], [0.003, 0.002, 4.467], [2.558, 7.225, 4.469], [3.834, 4.514, 4.465], [2.554, 0.005, 4.467], [5.112, 3.614, 4.468], [5.102, 6.321, 5.744], [2.552, 6.318, 5.746], [3.834, 9.031, 5.738], [1.272, 5.419, 5.741], [0.004, 9.937, 5.747], [3.828, 5.413, 5.74], [2.553, 9.936, 5.745], [3.832, 1.802, 5.749], [2.554, 2.71, 5.749], [1.277, 1.806, 5.742], [1.278, 9.028, 5.749], [-0.001, 2.71, 5.748], [3.83, 8.133, 7.005], [5.098, 7.228, 7.015], [2.562, 7.227, 7.015], [0.006, 3.622, 7.019], [0.005, 0.003, 7.018], [2.549, -0.001, 7.018], [2.552, 3.622, 7.02], [1.279, 0.912, 7.016], [3.83, 0.91, 7.029], [3.834, 4.509, 7.029], [1.279, 4.527, 7.03], [1.275, 8.112, 7.033], [3.832, 1.868, 8.309], [3.833, 9.04, 8.288], [1.276, 5.477, 8.296], [5.09, 6.314, 8.296], [2.573, 6.314, 8.296], [3.831, 5.42, 8.29], [1.276, 1.83, 8.309], [0.011, 2.739, 8.322], [0.011, 9.898, 8.31], [2.545, 9.897, 8.313], [2.544, 2.736, 8.321], [1.277, 8.994, 8.324], [3.831, 0.869, 9.44], [5.104, 0.068, 9.455], [2.557, 0.069, 9.455], [1.275, 0.865, 9.485], [3.831, 8.163, 9.497], [0.05, 3.707, 9.528], [2.497, 3.706, 9.527], [5.018, 7.234, 9.557], [2.643, 7.233, 9.557], [1.274, 4.579, 9.572], [3.828, 4.504, 9.647], [1.276, 7.992, 9.634], [3.83, 6.06, 11.294], [1.275, 3.48, 11.433], [3.83, 0.541, 11.465], [1.275, 6.287, 11.425], [3.83, 8.75, 11.493], [1.275, 9.06, 11.468], [1.274, 0.907, 11.499], [3.83, 3.372, 11.578], [2.551, 7.491, 13.377], [-0.001, 7.493, 13.377], [-0.008, 2.104, 13.42], [2.557, 2.102, 13.42], [-0.002, 4.825, 13.403], [2.553, 4.822, 13.404], [0.001, 10.226, 13.497], [2.55, 10.223, 13.498], [1.275, 6.12, 15.458], [3.83, 3.489, 15.45], [1.275, 0.698, 15.474], [3.83, 8.903, 15.461], [3.83, 6.182, 15.398], [1.275, 3.433, 15.428], [3.83, 0.77, 15.449], [1.275, 8.808, 15.423], [2.551, 7.508, 17.428], [-0.004, 4.81, 17.429], [2.552, 2.089, 17.434], [-0.002, 10.21, 17.427], [2.554, 4.809, 17.429], [-0.002, 2.09, 17.434], [2.552, 10.209, 17.427], [-0.002, 7.508, 17.428], [1.275, 6.193, 19.416], [3.83, 3.411, 19.387], [1.275, 0.777, 19.396], [3.83, 8.827, 19.399], [3.83, 6.143, 19.436], [1.275, 3.488, 19.417], [3.83, 0.68, 19.43], [1.275, 8.887, 19.454]]}}], "notes_on_the_results": {"notes": ["the search could add or remove atoms at the chemical potentials given, as if from a reservoir, and the interface energy includes what that gained; had the two crystals been their only source, with pure elements left over, the same cells would give 4.13 J/m², or less if those elements reacted in turn"]}, "run_times": ["structure search with the learned potential PET-MAD, 4 runs (164 to 248 atoms): 974 to 1,892 s each on 16 vCPUs (AMD EPYC).", "r²SCAN relaxation in our DFT code, 2 runs (248 atoms): 431 to 853 s each on 16 vCPUs (AMD EPYC).", "r²SCAN single point in our DFT code (248 atoms): 1,096 s on 16 vCPUs (AMD EPYC).", "r²SCAN single point in our DFT code (248 atoms): 440 s on 16 vCPUs (AMD EPYC)."]}